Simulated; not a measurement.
{"formula": "Na3ScU2N6", "space_group": "C2/m", "property": "spin–orbit splittings at the band edges", "method": {"name": "r²SCAN with spin–orbit coupling", "program": "dft", "known_error": "In our tests on 11 semiconductors with no atom heavier than tellurium, r²SCAN's split-off energies were typically 5% under the measured ones (in Carrier and Wei, arXiv:cond-mat/0403409), while its gaps are usually too narrow, and its spin splittings have had only one test against measurement (Sakano et al., arXiv:1205.3005)."}, "notes": ["The bands, and so the gap, were made self-consistent with spin–orbit coupling, with no atom moved.", "The crystal has an inversion, which with time reversal keeps every level twofold, so no band's spins are split.", "Coordinates of k are in the reciprocal axes of the conventional cell.", "The remaining notes are on the crystal's structure and ground state.", "In our tests against measurement, r²SCAN bound U₂N₃ too strongly, by 0.12 to 0.15 eV per atom, though it had UN's formation energy right.", "The gap in r²SCAN is typically 20 to 30% too narrow, by our tests.", "With spin–orbit coupling a gap in r²SCAN is usually too narrow, so it needn't be nearer the real one than the gap without."], "structure": {"cell": {"a": 5.884, "b": 10.198, "c": 5.927, "beta": 109.3}, "sites": [["Na", "2a", 0, 0, 0], ["Na", "4g", 0, 0.3381, 0], ["Sc", "2d", 0, 0.5, 0.5], ["U", "4h", 0, 0.1668, 0.5], ["N", "4i", 0.2166, 0, 0.6869], ["N", "8j", 0.235, 0.3272, 0.6856]], "relaxed_in": "r²SCAN", "starting_structure": "a calculated one from the Alexandria database"}, "values": {"r²SCAN_gap_without_the_coupling_eV": 1.39, "r²SCAN_gap_with_the_coupling_eV": 1.17, "valence_top_at": "zone-boundary point k = (0.5, 0.5, 0)", "conduction_bottom_at": "near k = (0, 0.33, 0.5)", "valence_spin_splitting_meV": 0, "valence_spin_splitting_coefficient_α_eV_Å": 0, "conduction_spin_splitting_meV": 0, "conduction_spin_splitting_coefficient_α_eV_Å": 0}, "ground_state": {"method": "r²SCAN", "program": "dft", "energy_above_hull_meV_per_atom": 0, "magnetic_order": "none"}, "notes_on_the_results": {"notes": ["Without the coupling, neither edge is a threefold level that lies clear of the other bands, so no split-off energy is given."]}, "run_times": {"this_property": ["r²SCAN+SOC single point with band energies (12 atoms, 4×4×4 k-mesh, with a search for the band edges over many further k-points): 6 s on 16 vCPUs (AMD EPYC)."]}}